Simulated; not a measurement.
{"title": "HF breaking the Si–Si back bond of (*Si)(*SiH)SiF₂, with a second HF as the proton's relay, on Si(110), with one H on each top Si atom (after 1 HF)", "sort": "cleavage of a back bond", "process": "chemical etching, by neutral molecules or atoms in a vacuum, with no ions, light or solvent", "equation": "(*Si)(*SiH)SiF₂ + HF(g) + HF(g) → (*SiH)SiF₃ + *SiH + HF(g)", "notation": "A star marks an atom that is bound to the rest of the solid, a dot a dangling bond, and (g) one molecule or atom in the gas.", "surface": "Si(110), with one H on each top Si atom. On the reacting Si atom, F took the place of H. The surface had already been through (*Si)(*SiH)₂SiF + HF(g) → (*Si)(*SiH)SiF₂ + *SiH₂. Each earlier step gave the lowest such product that a search found, whatever its barrier.", "molecules": ["HF, hydrogen fluoride"], "series": [{"series": "A molecule breaks one of a surface atom's bonds (the etchant: HF; the surface: Si(110), with one H on each top Si atom; the site: 1; the bond: to *Si (a back bond); the atom's end groups: F₂; the atom's bonds to the solid: 2; the earlier steps: 1 × HF)", "what_changes": "the proton's relay", "here": "HF"}, {"series": "A molecule breaks one of a surface atom's bonds (the etchant: HF; the proton's relay: HF; the surface: Si(110), with one H on each top Si atom; the site: 1; the atom's end groups: F₂; the atom's bonds to the solid: 2; the earlier steps: 1 × HF; the kind of bond: one to the solid)", "what_changes": "the bond", "here": "to *Si (a back bond)"}, {"series": "A molecule breaks one of a surface atom's bonds (the etchant: HF; the proton's relay: HF; the atom's end groups: F₂; the atom's bonds to the solid: 2; the earlier steps: 1 × HF; the kind of bond: one to the solid)", "what_changes": "the surface and its site, and where an atom has unlike bonds the one that breaks", "here": "Si(110), with one H on each top Si atom; site 1; (*Si)(*SiH)SiF₂; bond to *Si (a back bond)"}, {"series": "A molecule breaks one of a surface atom's bonds (the etchant: HF; the proton's relay: HF; the surface: Si(110), with one H on each top Si atom; the site: 1; the atom's end groups at first: F; the kind of bond: one to the solid; the earlier steps' gas: HF)", "what_changes": "the number of earlier steps on that atom, and where an atom has unlike bonds the one that breaks", "here": "1, (*Si)(*SiH)SiF₂, bond to *Si (a back bond)"}], "method": {"slab": "The slab was cut from the bulk crystal, with 5 atomic layers and an H-capped back. The lowest layer and its H are held. For this record DFT relaxed all but the 24 held atoms of the slab's 86 (Si₆₀H₂₄F₂), in a periodic cell of 11.53 by 10.87 Å at 90° (1.25 nm²) that is 25 Å high. The cell's sides and the held atoms' places were set beforehand, with our DFT code, another plane-wave PAW code.", "dft": "Plane-wave PAW DFT in VASP 6.6.1, with a cutoff of 500 eV, a 2×2 mesh of k-points shifted from Γ by 0.5 and 0.5 of a step, Gaussian smearing of 0.01 eV and a dipole correction. Each gas is one molecule in a box, at the same cutoff. The PAW datasets are VASP's F_GW_new, H_GW and Si, whose projectors are applied in real space on slabs. Structures were converged on r²SCAN+rVV10's own forces, to 0.03 eV/Å unless a doubt says otherwise, by our optimiser, in which a learned potential only chooses the next point. Each energy is then a single point from a fresh start, with its total moment held at a whole number. Where a closed shell on a slab had orbitals that polarise easily, or a narrow gap, a start with opposed moments was tried too, and a triplet if that won, if the gap was narrow or, in r²SCAN+rVV10, if one atom had filled and empty levels close together. A molecule with a small gap was tried at other total moments. Other methods began from r²SCAN+rVV10's moments, and on a slab kept an open shell's total. The lowest state is given, and that search can miss a lower one. The values in HSE06-D3(BJ), rev-vdW-DF2 and RPBE are such single points on r²SCAN+rVV10's structures, and not those methods' own minima or saddles. RPBE has no dispersion term, so can put a state that dispersion binds, as it does a large adsorbed molecule, far too high. Short launches in RPBE start each run, seed its spins, and print the charges of r²SCAN+rVV10's orbitals, which they then hold still. Their energies and forces, of which VASP can warn, aren't used. HSE06's exact exchange is on VASP's coarser grid (PRECFOCK = Fast), which by an estimate puts about 1% of such cases off by 0.02 to 0.05 eV, or over 10% of a small value.", "search": "Paths were searched with the potential PET-MAD (PET-MAD-S 1.6, learned from r²SCAN without spin), with D3(BJ) added. From 1 choice of reacting atoms it relaxed 178 poses with the bonds half made, tried to climb from 26 of them to saddles, and drove the bonds from 16 other starts, and found 14 paths, repeats included. 4 of the lowest paths were then tried in DFT. The record gives one that runs downhill from the gas if there is one, and otherwise the lowest, preferring those without side reactions. Each saddle has a negative curvature in DFT, and was followed down on both sides. A lower path, or another reaction altogether, may exist. Any barrier between the gas and the path's start wasn't searched for in DFT. Beside those counts, a second search from 35 new starts, with another learned potential, offered DFT no further path. The lowest product was also sought by a second search, from new starts.", "clusters": "A value “on a cluster” is the slab's in HSE06-D3(BJ), plus the named method's less HSE06-D3(BJ)'s on H18F4Si7, which is cut from each structure around the reacting atoms, with H on its 13 cut bonds. A gas is its own cluster. Those runs are PySCF's, all-electron and scalar-relativistic (X2C), with density fitting and no counterpoise correction. The functionals are in x2c-TZVPPall with added diffuse functions, and the VV10 and rVV10 terms are evaluated on densities that were converged without them. Whatever the cluster leaves out, such as most of a molecule's binding by dispersion, stays the hybrid's. As a test of the cut, the change from r²SCAN+rVV10 to HSE06-D3(BJ) in the barrier differs by 0.03 eV between cluster and slab, or 2% of that value. In six steps of deposition, ωB97M-V's values on a cluster lay a mean 0.07 eV (6%) from its values on the whole slab in our DFT code, mostly binding more, and 0.19 eV (25%) for one adsorption.", "zero_point_terms": "They are harmonic, from the vibrations of 13 atoms at and around the reacting bonds, with all the others held. DFT's are from central differences of 0.03 Å, which soften the turning of an X–H, so that a free H₂'s or HF's reads up to about 200i cm⁻¹. "}, "known_errors": ["Where 17 saddles from the same search were set against experiments, mostly for small molecules on silicon and metals, r²SCAN+rVV10's energy from the gas was off by 0.38 eV on average (70% of their mean size), and too low in 16. Against seven measured activation energies of eliminations from silanes, halodisilanes and germanes in the gas, r²SCAN+rVV10 with zero-point terms was off by 0.18 eV on average (8%), and missed our mark on the changes between like reactions (0.28 eV off, or about 100% of their mean size). On those molecules ωB97M-V (7%) and CCSD(T) (5%) met our marks. The highest step of one atom's removal didn't predict the measured activation energies of eight whole etches of Si and SiO₂, and missed our mark. Three of those, all by halogens or their atoms, had a stage for which no path to a stable product was found, and the other five were off by 0.8 eV on average (about 80%). These checks, and any counts of repeated searches, are from calculations in our DFT code, another code. The quickest 26 of 28 steps that were searched afresh in both codes had the same sort of outcome, though in one a search found only a part of the path. Their r²SCAN+rVV10 barriers and other energies differed by a mean 0.018 eV (under 2%), and by at most 0.05 eV but for two reaction energies (0.13 and 0.28 eV), whose searches probably found different products. The other 2 weren't compared.", "In a random 44 steps with a whole barrier, a harder search from another seed moved that by a mean 0.04 eV (3%), and lowered no highest saddle by over 0.05 eV, but in two it found only a barrier 0.3 or 0.5 eV (5 or 48%) higher. Of eight with a partial or stray path, it lowered one by 1.05 eV (75% of those barriers' mean). Of 11 with no barrier, it gave a saddle in one. ", "Energies are electronic ones, extrapolated to no smearing, with no zero-point, thermal or entropy terms and no spin–orbit coupling. They hold for this slab and coverage, and the slab's size wasn't varied for this case.", "A surface that earlier steps prepared may not be in its lowest form. ", "An earlier step can leave the site far uphill, by up to 4 eV on diamond and SiC and about 1 eV on H-ended (110) faces of Si and Ge. The next step can relieve that strain, which may then be half or more of its reaction energy."], "doubts": ["Some of these results are doubtful; see the notes after them."], "reacting_bonds": {"mechanism_searched": "The reacting Si atom gains F, and the Si atom from which it parts gains H. The proton goes by way of a second HF, which takes it and gives up one of its own.", "site_and_mechanism": "by a relay", "bonds_to_form": ["Si49–F87", "F89–H88", "Si46–H90"], "bonds_to_break": ["F87–H88", "F89–H90", "Si49–Si46"]}, "outcome": "Two saddles were found on the path. On its path the second molecule reacts by itself, and relays no proton, and the first only takes its place afterwards.", "values": [{"quantity": "barrier", "definition": "The energy of saddle 1 less that of the adsorbed complex. It's the path's largest rise from a minimum to a later saddle. The path itself starts 0.76 eV above the latter, and no barrier between those two was calculated.", "eV": {"r²SCAN+rVV10": 1.34, "HSE06-D3(BJ)": 1.53, "rev-vdW-DF2": 1.36, "RPBE": 1.53, "ωB97M-V on a cluster": 1.55}, "agreement": "The slab's 3 methods with dispersion span 0.19 eV, or 14% of r²SCAN+rVV10's value.", "zero_point_term_to_add_eV": {"r²SCAN+rVV10": -0.12}}, {"quantity": "saddle's energy from the gas", "definition": "The energy of saddle 1 less that of the reactants apart. It's negative where the saddle lies below the gas's level.", "eV": {"r²SCAN+rVV10": 0.59, "HSE06-D3(BJ)": 0.87, "rev-vdW-DF2": 0.67, "RPBE": 1.23, "ωB97M-V on a cluster": 0.93}, "agreement": "The slab's 3 methods with dispersion agree on the sign, and span 0.28 eV, or 47% of r²SCAN+rVV10's value. RPBE, without dispersion, has the same sign as r²SCAN+rVV10.", "zero_point_term_to_add_eV": {"r²SCAN+rVV10": 0.03}}, {"quantity": "reverse barrier", "definition": "The energy of saddle 1 less that of intermediate 1. It's the largest such rise on the way back from the path's end.", "eV": {"r²SCAN+rVV10": 2.84, "HSE06-D3(BJ)": 2.84, "rev-vdW-DF2": 2.71, "RPBE": 3.13, "ωB97M-V on a cluster": 3.18}, "agreement": "The slab's 3 methods with dispersion span 0.13 eV, or 5% of r²SCAN+rVV10's value.", "zero_point_term_to_add_eV": {"r²SCAN+rVV10": -0.07}}, {"quantity": "adsorption energy", "definition": "The energy of the adsorbed complex less that of the reactants apart. It's negative where the gas binds, before it reacts. Only places near the reacting sites were searched.", "eV": {"r²SCAN+rVV10": -0.75, "HSE06-D3(BJ)": -0.66, "rev-vdW-DF2": -0.68, "RPBE": -0.31, "ωB97M-V on a cluster": -0.63}, "agreement": "The slab's 3 methods with dispersion agree on the sign, and span 0.09 eV, or 12% of r²SCAN+rVV10's value. RPBE, without dispersion, has the same sign as r²SCAN+rVV10.", "zero_point_term_to_add_eV": {"r²SCAN+rVV10": 0.15}}, {"quantity": "reaction energy", "definition": "The energy of the products apart less that of the reactants apart. It's negative where the step releases energy. The surface after was relaxed from this path's end, and may not be in its lowest form.", "eV": {"r²SCAN+rVV10": -1.98, "HSE06-D3(BJ)": -1.76, "rev-vdW-DF2": -1.81, "RPBE": -1.85, "ωB97M-V on a cluster": -2.03}, "agreement": "The slab's 3 methods with dispersion agree on the sign, and span 0.22 eV, or 11% of r²SCAN+rVV10's value. RPBE, without dispersion, has the same sign as r²SCAN+rVV10.", "zero_point_term_to_add_eV": {"r²SCAN+rVV10": 0.04}}, {"quantity": "reaction energy before anything leaves", "definition": "The energy of the path's end less that of the reactants apart.", "eV": {"r²SCAN+rVV10": -2.14, "HSE06-D3(BJ)": -1.84, "rev-vdW-DF2": -1.92, "RPBE": -1.64, "ωB97M-V on a cluster": -2.13}, "agreement": "The slab's 3 methods with dispersion agree on the sign, and span 0.30 eV, or 14% of r²SCAN+rVV10's value. RPBE, without dispersion, has the same sign as r²SCAN+rVV10.", "zero_point_term_to_add_eV": {"r²SCAN+rVV10": 0.11}}, {"quantity": "desorption energy of what leaves", "definition": "The energy of the products apart less that of the path's end. It includes the surface's relaxation afterwards, and no barrier to it was searched for.", "eV": {"r²SCAN+rVV10": 0.16, "HSE06-D3(BJ)": 0.09, "rev-vdW-DF2": 0.11, "RPBE": -0.22, "ωB97M-V on a cluster": 0.1}, "agreement": "The slab's 3 methods with dispersion agree on the sign, and span 0.07 eV, or 44% of r²SCAN+rVV10's value. RPBE, without dispersion, has the opposite sign to r²SCAN+rVV10.", "zero_point_term_to_add_eV": {"r²SCAN+rVV10": -0.07}}], "rate_constants": {"about": "log₁₀ of rates in s⁻¹ over one saddle at one site, by harmonic transition-state theory. Each takes its method's energies, and r²SCAN+rVV10's quantum vibrations of the atoms that the zero-point terms cover, with those under 50 cm⁻¹ raised to that. The spread is that of the methods with dispersion. It isn't the whole error, since tunnelling, other paths, anharmonic motion and the other atoms' entropy are left out. None is given where a barrier is too low for the theory, or from a molecule that the method binds by under 3kT. They haven't been checked against measurements, and aren't rates of growth or etching.", "tables": [{"of": "From the adsorbed complex over saddle 1. The molecule can desorb instead, so this doesn't rank gases by how readily they react.", "rates": [{"celsius": 25, "log10_per_second": {"r²SCAN+rVV10": -8.4, "HSE06-D3(BJ)": -11.6, "rev-vdW-DF2": -8.7, "RPBE": -11.7, "ωB97M-V on a cluster": -12.1}, "spread_in_decades": 3.7}, {"celsius": 250, "log10_per_second": {"r²SCAN+rVV10": 0.5, "HSE06-D3(BJ)": -1.3, "rev-vdW-DF2": 0.3, "RPBE": -1.4, "ωB97M-V on a cluster": -1.6}, "spread_in_decades": 2.1}, {"celsius": 600, "log10_per_second": {"r²SCAN+rVV10": 5.2, "HSE06-D3(BJ)": 4.2, "rev-vdW-DF2": 5.1, "RPBE": null, "ωB97M-V on a cluster": 4.0}, "spread_in_decades": 1.2}]}, {"of": "Backwards from intermediate 1 over saddle 1. The molecule can desorb instead, so this doesn't rank gases by how readily they react.", "rates": [{"celsius": 25, "log10_per_second": {"r²SCAN+rVV10": -34.8, "HSE06-D3(BJ)": -34.8, "rev-vdW-DF2": -32.7, "RPBE": null, "ωB97M-V on a cluster": -40.5}, "spread_in_decades": 7.8}, {"celsius": 250, "log10_per_second": {"r²SCAN+rVV10": -14.6, "HSE06-D3(BJ)": -14.6, "rev-vdW-DF2": -13.4, "RPBE": null, "ωB97M-V on a cluster": -17.8}, "spread_in_decades": 4.4}]}]}, "notes": ["Where two minima follow each other on the path, the saddle between them wasn't located. They can differ in conformation or in bonding.", "A separate search over sites and conformers found no product of this equation alone that lies more than 0.05 eV below this path's."], "states": {"about": "All of these are r²SCAN+rVV10's, unless a key names another method. An atom's number is its place in the cell, and a bonded neighbour is any atom within about 1.3 times the sum of the covalent radii, which at a saddle can be a mere contact. Energies count from the surface before the step, with any arriving gas far away. An imaginary wavenumber is from DFT's curvature along a direction that the optimiser's model gave, so its size is roughly a lower limit. Stiff vibrations are the harmonic ones above 1300 cm⁻¹, of the atoms around the reacting bonds alone. A slab's gap and edges are those of the whole thin slab at its k-points, surface states and underside included, so they aren't the material's own. Those points omit Γ, so they can overstate even the slab's gap, and serve only to compare states. Where a molecule has no bound empty level, its LUMO is a state of its box. The dipole is the whole cell's, and is positive where its positive end is on top. Bader's charges are left out where their basins were doubtful, and on a slab with covalent bonds between like atoms, where their signs can mislead. Hirshfeld's are on another scale, and are usually several times smaller. ", "in_order": [{"state": "the surface before the step", "is": "a minimum", "lengths_Å": {"Si49–Si46": 2.38}, "stiff_vibrations_per_cm": [2155], "bonded_neighbours_Å": {"Si46": "Si37 2.35, Si39 2.35, Si49 2.38, Si28 2.39", "Si49": "F85 1.62, F84 1.62, Si58 2.35, Si46 2.38"}, "hirshfeld_charges_e": {"Si46": 0.0, "Si49": 0.3}, "gap_eV": {"r²SCAN+rVV10": 2.05, "HSE06-D3(BJ)": 2.49}, "band_edges_from_the_vacuum_eV": {"r²SCAN+rVV10": {"highest_filled": -5.5, "lowest_empty": -3.45}, "HSE06-D3(BJ)": {"highest_filled": -5.75, "lowest_empty": -3.26}}, "dipole_e_Å": -0.15}, {"state": "the first arriving gas", "is": "a molecule of HF", "lengths_Å": {"F87–H88": 0.92}, "stiff_vibrations_per_cm": [4055], "bonded_neighbours_Å": {"F87": "H88 0.92", "H88": "F87 0.92"}, "hirshfeld_charges_e": {"F87": -0.22, "H88": 0.22}, "homo_lumo_gap_eV": {"r²SCAN+rVV10": 9.72, "HSE06-D3(BJ)": 10.73}}, {"state": "the second arriving gas", "is": "a molecule of HF", "lengths_Å": {"F89–H90": 0.92}, "stiff_vibrations_per_cm": [4055], "bonded_neighbours_Å": {"F89": "H90 0.92", "H90": "F89 0.92"}, "hirshfeld_charges_e": {"F89": -0.22, "H90": 0.22}, "homo_lumo_gap_eV": {"r²SCAN+rVV10": 9.72, "HSE06-D3(BJ)": 10.73}}, {"state": "the adsorbed complex", "is": "a minimum off the path, the lowest that was found with the gas whole, which may lie at another site", "energy_eV": -0.75, "lengths_Å": {"F89–H88": 1.67, "F87–H88": 0.94, "F89–H90": 0.94, "H90–F84": 1.63, "F89–F84": 2.57}, "stiff_vibrations_per_cm": [2177, 3546, 3686], "bonded_neighbours_Å": {"F84": "Si49 1.66", "F87": "H88 0.94", "H88": "F87 0.94", "F89": "H90 0.94", "H90": "F89 0.94"}, "hirshfeld_charges_e": {"F84": -0.14, "F87": -0.22, "H88": 0.14, "F89": -0.16, "H90": 0.15}, "gap_eV": {"r²SCAN+rVV10": 2.05, "HSE06-D3(BJ)": 2.49}, "dipole_e_Å": -0.45}, {"state": "the path's start", "is": "a minimum", "energy_eV": 0.01, "lengths_Å": {"Si49–F87": 4.1, "F89–H88": 2.38, "Si46–H90": 3.61, "F87–H88": 0.93, "F89–H90": 0.96, "Si49–Si46": 2.47}}, {"state": "saddle 1", "is": "a saddle", "energy_eV": 0.59, "lengths_Å": {"Si49–F87": 3.81, "F89–H88": 2.69, "Si46–H90": 1.95, "F87–H88": 0.93, "F89–H90": 1.07, "Si49–Si46": 2.82}, "angles_deg": {"H88–F87–Si49": 29, "Si46–Si49–F87": 122, "F87–H88–F89": 108, "H90–F89–H88": 150, "F89–H90–Si46": 155, "Si49–Si46–H90": 47}, "imaginary_wavenumber_per_cm": 507, "stiff_vibrations_per_cm": [1759, 2147, 3782], "bonded_neighbours_Å": {"Si46": "Si39 2.36, Si28 2.38, Si37 2.40, Si49 2.82", "Si49": "F84 1.61, F85 1.64, F89 1.91, H86 1.81, Si58 2.34, Si46 2.82", "F87": "H88 0.93", "H88": "F87 0.93", "F89": "H90 1.07, Si49 1.91", "H90": "F89 1.07"}, "hirshfeld_charges_e": {"Si46": -0.03, "Si49": 0.34, "F87": -0.22, "H88": 0.14, "F89": -0.06, "H90": 0.08}, "gap_eV": {"r²SCAN+rVV10": 1.94, "HSE06-D3(BJ)": 2.38}, "dipole_e_Å": -0.41}, {"state": "intermediate 1", "is": "a minimum", "energy_eV": -2.25, "lengths_Å": {"Si49–F87": 3.81, "F89–H88": 3.09, "Si46–H90": 1.49, "F87–H88": 0.93, "F89–H90": 2.6, "Si49–Si46": 4.63}, "stiff_vibrations_per_cm": [2151, 2196, 3864], "bonded_neighbours_Å": {"Si46": "H90 1.49, Si39 2.34, Si28 2.34, Si37 2.35", "Si49": "F89 1.58, F84 1.59, F85 1.60, Si58 2.32", "F87": "H88 0.93", "H88": "F87 0.93", "F89": "Si49 1.58", "H90": "Si46 1.49"}, "hirshfeld_charges_e": {"Si46": 0.06, "Si49": 0.48, "F87": -0.21, "H88": 0.15, "F89": -0.17, "H90": -0.07}, "gap_eV": {"r²SCAN+rVV10": 2.11, "HSE06-D3(BJ)": 2.55}, "dipole_e_Å": -0.38, "other_bonds_since_the_reactants": "Si49–F89 formed"}, {"state": "intermediate 2", "is": "a minimum", "energy_eV": -2.22, "lengths_Å": {"Si49–F87": 3.88, "F89–H88": 1.77, "Si46–H90": 1.49, "F87–H88": 0.93, "F89–H90": 2.75, "Si49–Si46": 4.77}, "other_bonds_since_the_reactants": "Si49–F89 formed"}, {"state": "saddle 2", "is": "a saddle", "energy_eV": -1.03, "lengths_Å": {"Si49–F87": 1.87, "F89–H88": 1.21, "Si46–H90": 1.49, "F87–H88": 1.1, "F89–H90": 2.44, "Si49–Si46": 4.72}, "angles_deg": {"H88–F87–Si49": 80, "Si46–Si49–F87": 89, "F87–H88–F89": 133, "H90–F89–H88": 108, "F89–H90–Si46": 134, "Si49–Si46–H90": 10}, "imaginary_wavenumber_per_cm": 494, "stiff_vibrations_per_cm": [1969, 2136, 2220], "bonded_neighbours_Å": {"Si46": "H90 1.49, Si28 2.34, Si39 2.34, Si37 2.34", "Si49": "F84 1.59, F85 1.60, F87 1.87, F89 1.87, Si58 2.35", "F87": "H88 1.10, Si49 1.87", "H88": "F87 1.10, F89 1.21", "F89": "H88 1.21, Si49 1.87", "H90": "Si46 1.49"}, "hirshfeld_charges_e": {"Si46": 0.05, "Si49": 0.45, "F87": -0.1, "H88": 0.16, "F89": -0.13, "H90": -0.08}, "gap_eV": {"r²SCAN+rVV10": 2.1, "HSE06-D3(BJ)": 2.54}, "dipole_e_Å": -0.29}, {"state": "the path's end", "is": "a minimum", "energy_eV": -2.14, "lengths_Å": {"Si49–F87": 1.61, "F89–H88": 0.94, "Si46–H90": 1.49, "F87–H88": 1.62, "F89–H90": 2.54, "Si49–Si46": 5.22}, "stiff_vibrations_per_cm": [2140, 2192, 3740], "bonded_neighbours_Å": {"Si46": "H90 1.49, Si28 2.34, Si39 2.34, Si37 2.35", "Si49": "F85 1.58, F84 1.58, F87 1.61, Si58 2.32", "F87": "Si49 1.61", "H88": "F89 0.94", "F89": "H88 0.94", "H90": "Si46 1.49"}, "hirshfeld_charges_e": {"Si46": 0.06, "Si49": 0.49, "F87": -0.14, "H88": 0.15, "F89": -0.17, "H90": -0.08}, "gap_eV": {"r²SCAN+rVV10": 2.12, "HSE06-D3(BJ)": 2.56}, "dipole_e_Å": -0.21}, {"state": "the surface after the step", "is": "a minimum", "lengths_Å": {"Si49–F87": 1.59, "Si46–H90": 1.49, "Si49–Si46": 4.68}, "stiff_vibrations_per_cm": [2145, 2195], "bonded_neighbours_Å": {"Si46": "H90 1.49, Si39 2.34, Si28 2.34, Si37 2.35", "Si49": "F85 1.58, F87 1.59, F84 1.59, Si58 2.32", "F87": "Si49 1.59", "H90": "Si46 1.49"}, "hirshfeld_charges_e": {"Si46": 0.06, "Si49": 0.48, "F87": -0.17, "H90": -0.07}, "gap_eV": {"r²SCAN+rVV10": 2.11, "HSE06-D3(BJ)": 2.55}, "band_edges_from_the_vacuum_eV": {"r²SCAN+rVV10": {"highest_filled": -5.77, "lowest_empty": -3.66}, "HSE06-D3(BJ)": {"highest_filled": -6.03, "lowest_empty": -3.48}}, "dipole_e_Å": -0.32}, {"state": "the leaving gas", "is": "a molecule of HF", "lengths_Å": {"F89–H88": 0.92}, "stiff_vibrations_per_cm": [4051], "bonded_neighbours_Å": {"H88": "F89 0.92", "F89": "H88 0.92"}, "hirshfeld_charges_e": {"H88": 0.22, "F89": -0.22}, "homo_lumo_gap_eV": {"r²SCAN+rVV10": 9.72, "HSE06-D3(BJ)": 10.72}}]}, "structures": {"about": "Positions in Å of the reacting groups and the atoms that hold them, with the vacuum along +z. The minima and saddles are r²SCAN+rVV10's. The slab is periodic in its plane, so two bonded atoms may be printed a cell apart.", "the path's start": "Si28 5.77 4.05 11.15; Si37 3.87 1.36 13.05; Si39 7.70 1.33 13.04; Si46 5.80 2.73 13.17; Si49 6.26 3.91 15.29; Si58 7.86 5.54 14.86; F84 7.04 2.69 16.00; F85 5.63 4.52 16.67; H86 4.95 4.95 14.55; F87 3.37 4.70 18.08; H88 4.19 4.49 17.68; F89 4.23 2.65 16.18; H90 4.05 1.71 16.15", "saddle 1": "Si28 5.76 4.06 11.12; Si37 3.89 1.34 12.99; Si39 7.70 1.34 13.03; Si46 5.82 2.76 13.12; Si49 6.23 4.02 15.61; Si58 7.87 5.54 14.91; F84 7.12 2.79 16.16; F85 5.81 4.69 17.04; H86 5.00 5.10 14.86; F87 3.38 4.70 18.03; H88 4.29 4.69 17.83; F89 4.68 2.93 15.84; H90 4.83 2.73 14.80", "saddle 2": "Si28 5.77 4.08 11.02; Si37 3.85 1.35 12.94; Si39 7.71 1.34 12.95; Si46 5.78 2.68 12.89; Si49 6.57 5.05 16.89; Si58 7.98 5.67 15.11; F84 7.55 4.77 18.11; F85 5.91 6.46 17.27; H86 5.01 5.04 15.23; F87 5.06 4.25 17.62; H88 5.51 3.38 17.12; F89 6.49 3.25 16.41; H90 5.81 3.55 14.09", "the path's end": "Si28 5.76 4.07 11.02; Si37 3.85 1.35 12.98; Si39 7.70 1.35 12.96; Si46 5.78 2.69 12.91; Si49 7.01 5.58 17.08; Si58 8.11 5.77 15.05; F84 8.15 5.70 18.16; F85 5.92 6.66 17.46; H86 5.02 5.05 15.33; F87 6.31 4.18 17.46; H88 5.84 2.86 16.64; F89 5.57 2.13 16.12; H90 5.85 3.61 14.08"}, "notes_on_the_results": {"doubts": ["The path's start lies 0.76 eV above the adsorbed complex. No path up to it was converged, so a higher saddle may lie there."]}, "run_times": ["search for the lowest product with the learned potential PET-MAD and D3(BJ), 3 runs (86 to 90 atoms): 201 to 279 s each on 16 vCPUs (AMD EPYC).", "relaxations with the learned potential PET-MAD and D3(BJ) (86 atoms): 125 s on 8 vCPUs (AMD EPYC).", "search for the step's paths with the learned potential PET-MAD and D3(BJ) (90 atoms): 3,478 s on 16 vCPUs (AMD EPYC).", "starts for a second search with the learned potential PET-MAD and D3(BJ) (90 atoms): 335 s on 8 vCPUs (AMD EPYC).", "searches for saddles and their ends with a learned potential, and not DFT (90 atoms): 159 s on one shared H100.", "first guesses at the step's saddles with the learned potential PET-MAD and D3(BJ) (88 atoms): 182 s on 16 vCPUs (Intel Xeon).", "relaxations with a learned potential, and not DFT (88 atoms): 58 s on one shared H100.", "checks of the proposed structures with the learned potential PET-MAD and D3(BJ) (88 atoms): 15 s on 8 vCPUs (AMD EPYC).", "single points of a molecule or a capped cluster in HSE06-D3(BJ), ωB97M-V, r²SCAN+rVV10, in a triple-zeta basis, in PySCF, 3 runs (2 to 25 atoms): 6 to 216 s each on 8 vCPUs (AMD EPYC).", "single points of a molecule or a capped cluster in HSE06-D3(BJ), ωB97M-V, r²SCAN+rVV10, in a triple-zeta basis, in PySCF, 6 runs (27 to 29 atoms): 219 to 310 s each on 16 vCPUs (AMD EPYC, Intel Xeon)."]}